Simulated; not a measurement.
{"formula": "Sr3YB24", "space_group": "Pmmm", "property": "relaxed structure and formation energy", "method": {"name": "r²SCAN", "program": "dft", "known_error": "On alloys and other crystals with few anions or none in our tests, it missed measured formation enthalpies by 0.05 eV per atom and volumes by 1.5% on average. Its competing phases and elements may have used one too. Put on one zero, their energies agreed within 0.13 meV per atom in nine of ten, but about one magnetic run in fifty ended in another state."}, "notes": ["A learned potential took the relaxation's first steps, and DFT finished it. No distortion of lower symmetry was looked for, except any that an order of spins or orbitals brings, so the crystal may be unstable against one.", "The hull is built from a list of measured and predicted phases of these elements, in the same method. Most of those were relaxed by a learned potential and then loosely by DFT, which in a few left the potential's cell as it was.", "In our tests the cohesive energies of 22 transition metals missed by 0.4 eV per atom on average, and a compound carries its elements' errors in proportion.", "The states at the Fermi level are averaged over about 0.1 eV.", "A label such as Sr1 counts that element's sites, in the structure's order.", "Our list of phases has no other structure of this formula, so none was compared."], "values": {"formation_energy_eV_per_atom": -0.517, "energy_above_hull_meV_per_atom": 0, "cohesive_energy_eV_per_atom": 6.16, "band_gap_eV": 0.0, "states_at_fermi_level_per_eV_per_atom": 0.05, "unenhanced_sommerfeld_coefficient_mJ_per_K2_per_mol_of_atoms": 0.11, "density_g_per_cm3": 3.53, "volume_Å3_per_atom": 10.28, "magnetic_order": "none", "dimensions_of_bonding": 3, "is_polar": false, "nearest_neighbours_Å": {"B–B": 1.66, "Y–B": 3.02, "Sr–B": 3.05}, "neighbours": {"Sr1 and Sr2": "24 B at 3.05 to 3.09 Å", "Y": "24 B (4 at 3.02, 8 at 3.04 and 12 at 3.06 Å)", "B1, B3 and B5": "5 B at 1.69 to 1.76 Å and 4 Sr at 3.05 to 3.07 Å", "B2, B4 and B6": "5 B at 1.66 to 1.76 Å, 2 Sr at 3.06 to 3.07 Å and 2 Y at 3.04 to 3.06 Å", "B7": "5 B (1 at 1.68, 2 at 1.75 and 2 at 1.76 Å), 1 Y at 3.02 Å and 3 Sr (2 at 3.06 and 1 at 3.09 Å)"}, "lowest_mixture_of_other_formulas": [{"formula": "SrB6", "space_group": "Pm-3m", "share_of_atoms": 0.5, "formation_energy_eV_per_atom": -0.527, "structure_is_from": "the Materials Project"}, {"formula": "SrYB12", "space_group": "P4/mmm", "share_of_atoms": 0.5, "formation_energy_eV_per_atom": -0.505, "structure_is_by_analogy": true}], "energy_above_that_mixture_meV_per_atom": -1}, "structure": {"cell": {"a": 4.158, "b": 5.887, "c": 11.756}, "sites": [["Sr", "1a", 0, 0, 0], ["Sr", "2r", 0, 0.5, 0.2498], ["Y", "1c", 0, 0, 0.5], ["B", "2k", 0.2027, 0.5, 0], ["B", "2l", 0.2011, 0.5, 0.5], ["B", "4v", 0.5, 0.1489, 0.1775], ["B", "4v", 0.5, 0.1491, 0.3266], ["B", "4v", 0.5, 0.3511, 0.0748], ["B", "4v", 0.5, 0.3512, 0.4257], ["B", "4w", 0.2019, 0, 0.253]], "relaxed_in": "r²SCAN", "before_relaxation": {"source": "a guess, made by putting other elements into another crystal's structure, and relaxing or resizing it with learned potentials", "space_group": "Pmmm", "cell": {"a": 4.156, "b": 5.882, "c": 11.753}, "sites": [["Sr", "1a", 0, 0, 0], ["Sr", "2r", 0, 0.5, 0.2488], ["Y", "1c", 0, 0, 0.5], ["B", "2k", 0.2029, 0.5, 0], ["B", "2l", 0.2015, 0.5, 0.5], ["B", "4v", 0.5, 0.1485, 0.1782], ["B", "4v", 0.5, 0.1484, 0.3275], ["B", "4v", 0.5, 0.3513, 0.0747], ["B", "4v", 0.5, 0.3507, 0.4262], ["B", "4w", 0.2023, 0, 0.2535]]}}, "notes_on_the_results": {"notes": ["The formation energy is relative to fcc Sr (ferromagnetic in r²SCAN, unlike the real metal; the moments lower that metal by about 8 meV per Sr atom), hcp Y (ferromagnetic in r²SCAN, unlike the real metal; the moments lower that metal by about 40 meV per Y atom) and α-rhombohedral B.", "The relaxed crystal is itself among the listed phases, one built by analogy with a form of LaCe₃B₂₄.", "No moments survive from a start with parallel spins."]}, "run_times": {"relaxation_and_ground_state": ["The learned potential PET-MAD, first guess at the structure, which DFT may not use (28 atoms): 16 s on 4 vCPUs (Intel Xeon).", "r²SCAN single point (28 atoms, 32 k-points, spin-polarised): 24 s on 4 vCPUs (AMD EPYC).", "r²SCAN single point, 3 runs (28 atoms): from 7 s (126 k-points, light settings) to 13 s (288 k-points) on 16 vCPUs (AMD EPYC), summing to 30 s.", "r²SCAN relaxation (28 atoms, 140 k-points, 5 steps): 12 s on 16 vCPUs (AMD EPYC).", "r²SCAN single point with band energies (28 atoms, 180 k-points, bands at 156 k-points): 21 s on 16 vCPUs (AMD EPYC).", "Together these used 19 vCPU-minutes."]}}